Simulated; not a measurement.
{"formula": "Ca2Ni3IrSb4", "space_group": "P-4m2", "property": "electric field gradients and quadrupole couplings", "method": {"name": "r²SCAN", "program": "our DFT code", "known_error": "These runs use's own PAW data, which differ from the ground state's."}, "notes": ["The gradients are for atoms at rest. Vzz is the tensor's principal value of largest size. A coupling is the size of eQVzz/h, for the isotope's tabulated quadrupole moment Q (Stone, IAEA, INDC(NDS)-0833, 2021). A site's number counts its element's sites in the structure's order.", "Spin–orbit coupling is left out, which can move the gradients at and beside Ir and Sb. In our tests it moved some heavy elements' by next to nothing, and Bi's in Bi₂Se₃ by over half."], "caution": "Some of these results are doubtful; see the notes after them.", "structure": {"cell": {"a": 4.428, "c": 10.242}, "sites": [["Ca", "2g", 0, 0.5, 0.2424], ["Ni", "1a", 0, 0, 0], ["Ni", "2g", 0, 0.5, 0.6232], ["Ir", "1b", 0.5, 0.5, 0], ["Sb", "1c", 0.5, 0.5, 0.5], ["Sb", "1d", 0, 0, 0.5], ["Sb", "2g", 0, 0.5, 0.8651]], "relaxed_in": "r²SCAN", "starting_structure": "a calculated one from the Alexandria database"}, "values": {"sites": {"Ca": {"Vzz_1e21_V_per_m2": -0.41, "asymmetry": 0.38, "isotope": "43Ca", "quadrupole_coupling_size_MHz": 0.404, "highest_NQR_line_MHz": 0.085}, "Ni1": {"Vzz_1e21_V_per_m2": 1.97, "asymmetry": 0.0, "isotope": "61Ni", "quadrupole_coupling_size_MHz": 7.73, "highest_NQR_line_MHz": 3.87}, "Ni2": {"Vzz_1e21_V_per_m2": -1.47, "asymmetry": 0.49, "isotope": "61Ni", "quadrupole_coupling_size_MHz": 5.75, "highest_NQR_line_MHz": 2.99}, "Ir": {"Vzz_1e21_V_per_m2": -8.03, "asymmetry": 0.0, "Vzz_axis": "along c", "isotope": "191Ir", "quadrupole_coupling_size_MHz": 159, "highest_NQR_line_MHz": 79.3}, "Sb1": {"Vzz_1e21_V_per_m2": -19.5, "asymmetry": 0.0, "isotope": "121Sb", "quadrupole_coupling_size_MHz": 255, "highest_NQR_line_MHz": 76.6}, "Sb2": {"Vzz_1e21_V_per_m2": -19.2, "asymmetry": 0.0, "isotope": "121Sb", "quadrupole_coupling_size_MHz": 252, "highest_NQR_line_MHz": 75.6}, "Sb3": {"Vzz_1e21_V_per_m2": 4.54, "asymmetry": 0.95, "isotope": "121Sb", "quadrupole_coupling_size_MHz": 59.6, "highest_NQR_line_MHz": 15.9}}}, "ground_state": {"method": "r²SCAN", "program": "our DFT code", "energy_above_hull_meV_per_atom": 57, "magnetic_order": "none"}, "notes_on_the_results": {"notes": ["By Löwdin's projections in our DFT code, Ir's d orbitals hold 8.29 electrons, and dxy + dx²−y² − (dxz + dyz)/2 − dz² is −0.11, with z along the axis of Vzz. These counts move charge from anions to cations, so they compare only between sites with like neighbours, and to about 0.03 electron. A positive imbalance makes Vzz more positive, but uneven p orbitals, which aren't counted, often outweigh it.", "The gradient at Ir is less sure than the known error says.", "The gradient at Ni1 and Ni2 is less sure than the known error says. In our repeats of gradients over 0.3 × 10²¹ V/m² that passed our other checks, our DFT code's and VASP's sizes differed by over a quarter at 17 of 48 sites of Ni, against 4% of the sites of most other elements.", "At Ca, Ni1, Ni2, Sb1, Sb2 and Sb3, a coarser mesh of k-points may change the gradient by up to a quarter, or by 0.04 × 10²¹ V/m² where it is small.", "Where the asymmetry is near 1, Vzz's sign and axis say little."]}, "run_times": {"this_property": ["Our DFT code, r²SCAN single point with electric field gradients (10 atoms, 1,960 k-points): 2.1 min on 4 vCPUs (Intel Xeon).", "Our DFT code, r²SCAN single point with electric field gradients on a coarser k-mesh as a check (10 atoms, 968 k-points): 1.8 min on 4 vCPUs (Intel Xeon).", "Our DFT code, r²SCAN single point (10 atoms, 432 k-points): 41 s on 4 vCPUs (AMD EPYC).", "Together these used 18 vCPU-minutes."]}}